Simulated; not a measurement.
{"material": "monolayer PtTe₂ on Al(110)", "family": "contacts to monolayer semiconductors", "design": {"channel": "1T-PtTe2", "contact": "Al", "face": "(110)"}, "system": "monolayer PtTe₂ on Al(110)", "channel": "PtTe₂", "contact": "Al", "contact_structure": "fcc", "contact_face": "(110)", "method": "One unstrained sheet on a slab of the contact, relaxed in r²SCAN+rVV10 by our DFT code, with 0.1 eV of Gaussian smearing, from a structure that the learned potential PET-MAD had chosen and relaxed. The Fermi level and the electrostatic potential are from r²SCAN+rVV10 single points in our DFT code. The work of separation is from r²SCAN+rVV10 single points on the whole and its two parts, in our DFT code. The free sheet's HSE06 band edges, from our DFT code, with corrections for spin–orbit coupling and the k-mesh from r²SCAN+rVV10 in VASP 6.6.1 (our patched build), are placed by the electrostatic potential at the sheet's innermost atoms. The values are the cells' weighted mean. The sheet can shift the work function even of this contact's underside, so that is taken from a single point on each bare slab, with the contact's atoms left in place, in r²SCAN+rVV10 in our DFT code. The change in the vacuum level is counted from that bare underside too, so it includes any change that the sheet makes by moving the contact's top atoms.", "check_against_measurements": {"summary": "Against published spectra of 18 monolayers on clean conductors (such as those of Bruix et al.), hole barriers were 0.20 eV off (root mean square, and 0.64 at worst), and the change from one channel to another 0.13 eV off, while three monolayer transistors' electron barriers (Xing et al. and Liu et al.) were 0.16 to 0.63 eV under the calculated ones. The change from one contact to another is much less sure: in those spectra it was 0.23 eV off, no better than predicting no change (0.20), and in devices, mostly of thicker flakes that were calculated as one sheet, it was 0.34 eV off against 0.42, a gain that rests on one laboratory's series, with only 5 of 14 large calculated changes measured at half their size or more. One more measured contact gave no result, as its relaxation didn't settle. A later comparison, with one spectrum each of MoSSe, WSSe, PtTe₂, phosphorene, arsenene and PbI₂ (such as that of Sakano et al.), was worse: their hole barriers were 0.38 eV off (0.73 for phosphorene), and a change of channel 0.41 eV, against 0.73 for predicting none. Beyond those, only the dichalcogenides of Mo and W, PtSe₂, InSe and GaSe were compared. The other properties, the metallic compounds and most of the other contacts weren't.", "properties": {"electron barrier": {"bar": "missed, with an error of 0.23 eV in a change of contact in spectra, against 0.20 for predicting no change, though it met the bar in devices and, over all the spectra, for a change of channel", "least_change_taken_as_resolved": "0.45 eV"}, "hole barrier": {"bar": "missed, with an error of 0.23 eV in a change of contact in spectra, against 0.20 for predicting no change, though it met the bar in devices and, over all the spectra, for a change of channel", "least_change_taken_as_resolved": "0.45 eV"}}, "failed": {"a barrier's change between two contacts, against spectra": "an error in a change of 0.23 eV, against a bar of 0.40 and 0.20 for predicting no change, though it beat that against devices"}}, "limits": "This is an ideal, clean and static contact to an undoped sheet, unlike a metal that is evaporated straight onto one. The free sheet's edges are moved rigidly, which leaves out the contact's screening of the gap and the mixing of their states. Barriers read from transistors can be far lower. Only pure Fe, Co and Ni have spin, and no charge density wave is looked for, though a contact's free top layer can relax into one. A thin slab's work function and the change in its vacuum level swing with its thickness, and the sheet can settle differently on each slab. Here the two slabs' changes are 0.04 eV apart (0.9% of the work function).", "caution": "Some of these results are doubtful; see the notes after them.", "definitions": "The electron barrier is the sheet's conduction edge less the Fermi level, and the hole barrier the Fermi level less its valence edge. The spacing is between the two facing planes of atoms. The work of separation parts the two without letting either relax.", "free_sheet": {"structure": "1T", "lattice_A": [3.959, 3.959], "ionisation_energy_eV": 4.578, "electron_affinity_eV": 3.926}, "values": {"electron_barrier_eV": null, "hole_barrier_eV": null, "work_function_of_slab_underside_eV": 4.016, "vacuum_level_change_on_adding_sheet_eV": 0.565, "rigid_work_of_separation_J_per_m2": 0.842, "spacing_between_outer_planes_A": 2.521}, "cells": [{"contact_thickness": "6 planes", "contact_strains": [0.0129, -0.0075], "area_A2": 135.71, "weight": 0.5, "values": {"electron_barrier_eV": null, "hole_barrier_eV": null, "work_function_of_slab_underside_eV": 3.963, "vacuum_level_change_on_adding_sheet_eV": 0.584, "rigid_work_of_separation_J_per_m2": 0.887, "spacing_between_outer_planes_A": 2.502}, "largest_force_eV_per_A": 0.024, "structure_from_learned_potential": {"cell_A": [[0.0, 6.856, 0.0], [-19.793, 0.0, 0.0], [0.0, 0.0, 26.436]], "symbols": ["Te", "Pt", "Te", "Te", "Pt", "Te", "Te", "Pt", "Te", "Te", "Pt", "Te", "Te", "Pt", "Te", "Te", "Pt", "Te", "Te", "Pt", "Te", "Te", "Pt", "Te", "Te", "Pt", "Te", "Te", "Pt", "Te", "Al", "Al", "Al", "Al", "Al", "Al", "Al", "Al", "Al", "Al", "Al", "Al", "Al", "Al", "Al", "Al", "Al", "Al", "Al", "Al", "Al", "Al", "Al", "Al", "Al", "Al", "Al", "Al", "Al", "Al", "Al", "Al", "Al", "Al", "Al", "Al", "Al", "Al", "Al", "Al", "Al", "Al", "Al", "Al", "Al", "Al", "Al", "Al", "Al", "Al", "Al", "Al", "Al", "Al", "Al", "Al", "Al", "Al", "Al", "Al", "Al", "Al", "Al", "Al", "Al", "Al", "Al", "Al", "Al", "Al", "Al", "Al"], "positions_A": [[-16.359, 0.649, 19.436], [-16.417, 2.941, 18.029], [-14.454, 1.765, 16.438], [-18.469, 4.111, 19.412], [-18.397, 6.375, 17.977], [-16.43, 5.184, 16.605], [-12.43, 0.632, 19.34], [-12.446, 2.893, 17.916], [-10.51, 1.725, 16.332], [-14.395, 4.061, 19.409], [-14.413, 6.346, 17.946], [-12.432, 5.153, 16.5], [-8.49, 0.653, 19.213], [-8.501, 2.905, 17.74], [-6.506, 1.76, 16.271], [-10.408, 4.041, 19.259], [-10.464, 6.338, 17.851], [-8.464, 5.215, 16.263], [-4.593, 0.628, 19.237], [-4.568, 2.942, 17.813], [-2.553, 1.839, 16.483], [-6.56, 4.071, 19.189], [-6.543, 6.362, 17.769], [-4.569, 5.261, 16.282], [-0.621, 0.63, 19.363], [-0.602, 2.978, 17.922], [1.42, 1.831, 16.602], [-2.62, 4.126, 19.264], [-2.594, 6.386, 17.826], [-0.608, 5.29, 16.36], [-1.689, 4.518, 13.899], [-6.646, 4.569, 13.986], [-3.269, 2.252, 13.87], [-0.017, 0.002, 13.94], [-11.569, 4.594, 13.922], [-8.198, 2.232, 13.926], [-4.961, 0.044, 13.95], [-16.508, 4.61, 13.926], [-13.21, 2.325, 13.922], [-9.84, -0.02, 13.984], [-18.138, 2.3, 13.92], [-14.864, 6.908, 13.912], [-2.47, -0.035, 12.637], [-7.406, -0.024, 12.627], [-4.154, 4.574, 12.642], [-0.801, 2.269, 12.634], [-12.36, 0.033, 12.681], [-9.082, 4.536, 12.638], [-5.767, 2.314, 12.618], [-17.334, 6.874, 12.65], [-14.037, 4.607, 12.657], [-10.715, 2.285, 12.655], [-18.98, 4.578, 12.642], [-15.68, 2.319, 12.631], [-3.299, 2.286, 11.119], [-8.247, 2.286, 11.119], [-4.948, 0.0, 11.119], [-1.649, 4.571, 11.119], [-13.195, 2.286, 11.119], [-9.896, 0.0, 11.119], [-6.598, 4.571, 11.119], [-18.144, 2.286, 11.119], [-14.845, 0.0, 11.119], [-11.546, 4.571, 11.119], [0.0, 0.0, 11.119], [-16.494, 4.571, 11.119], [-4.124, 4.571, 9.793], [-9.072, 4.571, 9.793], [-5.773, 2.286, 9.793], [-2.474, 0.0, 9.793], [-14.02, 4.571, 9.793], [-10.721, 2.286, 9.793], [-7.422, 0.0, 9.793], [-18.968, 4.571, 9.793], [-15.669, 2.286, 9.793], [-12.371, 0.0, 9.793], [-0.825, 2.286, 9.793], [-17.319, 6.856, 9.793], [-4.948, 0.0, 8.294], [-9.896, 0.0, 8.294], [-6.598, 4.571, 8.294], [-3.299, 2.286, 8.294], [-14.845, 0.0, 8.294], [-11.546, 4.571, 8.294], [-8.247, 2.286, 8.294], [0.0, 0.0, 8.294], [-16.494, 4.571, 8.294], [-13.195, 2.286, 8.294], [-1.649, 4.571, 8.294], [-18.144, 2.286, 8.294], [-5.773, 2.286, 7.0], [-10.721, 2.286, 7.0], [-7.422, 6.856, 7.0], [-4.124, 4.571, 7.0], [-15.669, 2.286, 7.0], [-12.371, 0.0, 7.0], [-9.072, 4.571, 7.0], [-0.825, 2.286, 7.0], [-17.319, 0.0, 7.0], [-14.02, 4.571, 7.0], [-2.474, 0.0, 7.0], [-18.968, 4.571, 7.0]]}, "structure_after_dft": {"cell_A": [[0.0, 6.856, 0.0], [-19.793, 0.0, 0.0], [0.0, 0.0, 26.436]], "symbols": ["Te", "Pt", "Te", "Te", "Pt", "Te", "Te", "Pt", "Te", "Te", "Pt", "Te", "Te", "Pt", "Te", "Te", "Pt", "Te", "Te", "Pt", "Te", "Te", "Pt", "Te", "Te", "Pt", "Te", "Te", "Pt", "Te", "Al", "Al", "Al", "Al", "Al", "Al", "Al", "Al", "Al", "Al", "Al", "Al", "Al", "Al", "Al", "Al", "Al", "Al", "Al", "Al", "Al", "Al", "Al", "Al", "Al", "Al", "Al", "Al", "Al", "Al", "Al", "Al", "Al", "Al", "Al", "Al", "Al", "Al", "Al", "Al", "Al", "Al", "Al", "Al", "Al", "Al", "Al", "Al", "Al", "Al", "Al", "Al", "Al", "Al", "Al", "Al", "Al", "Al", "Al", "Al", "Al", "Al", "Al", "Al", "Al", "Al", "Al", "Al", "Al", "Al", "Al", "Al"], "positions_A": [[-16.336, 0.656, 19.402], [-16.422, 2.922, 17.983], [-14.472, 1.749, 16.44], [-18.451, 4.085, 19.373], [-18.394, 6.36, 17.988], [-16.44, 5.19, 16.594], [-12.458, 0.609, 19.338], [-12.46, 2.866, 17.931], [-10.532, 1.7, 16.396], [-14.415, 4.016, 19.373], [-14.416, 6.324, 17.94], [-12.438, 5.12, 16.52], [-8.499, 0.636, 19.21], [-8.508, 2.89, 17.752], [-6.521, 1.769, 16.294], [-10.41, 4.011, 19.27], [-10.482, 6.312, 17.886], [-8.497, 5.21, 16.298], [-4.602, 0.623, 19.215], [-4.563, 2.933, 17.806], [-2.544, 1.822, 16.482], [-6.56, 4.067, 19.168], [-6.558, 6.36, 17.766], [-4.589, 5.256, 16.309], [-0.62, 0.614, 19.346], [-0.605, 2.963, 17.924], [1.394, 1.797, 16.597], [-2.624, 4.127, 19.241], [-2.594, 6.381, 17.825], [-0.613, 5.267, 16.388], [-1.692, 4.536, 13.913], [-6.612, 4.559, 14.015], [-3.277, 2.266, 13.871], [-0.025, 0.007, 13.956], [-11.544, 4.567, 13.929], [-8.209, 2.248, 13.907], [-4.944, 0.036, 13.952], [-16.504, 4.585, 13.913], [-13.21, 2.303, 13.909], [-9.853, -0.018, 13.977], [-18.145, 2.286, 13.908], [-14.886, 6.9, 13.903], [-2.466, -0.028, 12.612], [-7.396, -0.03, 12.608], [-4.146, 4.566, 12.6], [-0.809, 2.275, 12.606], [-12.365, 0.016, 12.65], [-9.071, 4.544, 12.595], [-5.756, 2.305, 12.584], [-17.345, 6.865, 12.622], [-14.041, 4.587, 12.63], [-10.71, 2.289, 12.606], [-18.984, 4.576, 12.63], [-15.68, 2.302, 12.595], [-3.299, 2.286, 11.115], [-8.247, 2.286, 11.115], [-4.948, 0.0, 11.115], [-1.649, 4.571, 11.115], [-13.195, 2.286, 11.115], [-9.896, 0.0, 11.115], [-6.598, 4.571, 11.115], [-18.144, 2.286, 11.115], [-14.845, 0.0, 11.115], [-11.546, 4.571, 11.115], [0.0, 0.0, 11.115], [-16.494, 4.571, 11.115], [-4.124, 4.571, 9.781], [-9.072, 4.571, 9.781], [-5.773, 2.286, 9.781], [-2.474, 0.0, 9.781], [-14.02, 4.571, 9.781], [-10.721, 2.286, 9.781], [-7.422, 0.0, 9.781], [-18.968, 4.571, 9.781], [-15.669, 2.286, 9.781], [-12.371, 0.0, 9.781], [-0.825, 2.286, 9.781], [-17.319, 6.856, 9.781], [-4.948, 0.0, 8.312], [-9.896, 0.0, 8.312], [-6.598, 4.571, 8.312], [-3.299, 2.286, 8.312], [-14.845, 0.0, 8.312], [-11.546, 4.571, 8.312], [-8.247, 2.286, 8.312], [0.0, 0.0, 8.312], [-16.494, 4.571, 8.312], [-13.195, 2.286, 8.312], [-1.649, 4.571, 8.312], [-18.144, 2.286, 8.312], [-5.773, 2.286, 7.016], [-10.721, 2.286, 7.016], [-7.422, 6.856, 7.016], [-4.124, 4.571, 7.016], [-15.669, 2.286, 7.016], [-12.371, 0.0, 7.016], [-9.072, 4.571, 7.016], [-0.825, 2.286, 7.016], [-17.319, 0.0, 7.016], [-14.02, 4.571, 7.016], [-2.474, 0.0, 7.016], [-18.968, 4.571, 7.016]]}}, {"contact_thickness": "7 planes", "contact_strains": [0.0129, -0.0075], "area_A2": 135.71, "weight": 0.5, "values": {"electron_barrier_eV": null, "hole_barrier_eV": null, "work_function_of_slab_underside_eV": 4.069, "vacuum_level_change_on_adding_sheet_eV": 0.547, "rigid_work_of_separation_J_per_m2": 0.798, "spacing_between_outer_planes_A": 2.539}, "largest_force_eV_per_A": 0.015, "structure_from_learned_potential": {"cell_A": [[0.0, 6.856, 0.0], [-19.793, 0.0, 0.0], [0.0, 0.0, 27.865]], "symbols": ["Te", "Pt", "Te", "Te", "Pt", "Te", "Te", "Pt", "Te", "Te", "Pt", "Te", "Te", "Pt", "Te", "Te", "Pt", "Te", "Te", "Pt", "Te", "Te", "Pt", "Te", "Te", "Pt", "Te", "Te", "Pt", "Te", "Al", "Al", "Al", "Al", "Al", "Al", "Al", "Al", "Al", "Al", "Al", "Al", "Al", "Al", "Al", "Al", "Al", "Al", "Al", "Al", "Al", "Al", "Al", "Al", "Al", "Al", "Al", "Al", "Al", "Al", "Al", "Al", "Al", "Al", "Al", "Al", "Al", "Al", "Al", "Al", "Al", "Al", "Al", "Al", "Al", "Al", "Al", "Al", "Al", "Al", "Al", "Al", "Al", "Al", "Al", "Al", "Al", "Al", "Al", "Al", "Al", "Al", "Al", "Al", "Al", "Al", "Al", "Al", "Al", "Al", "Al", "Al", "Al", "Al", "Al", "Al", "Al", "Al", "Al", "Al", "Al", "Al", "Al", "Al"], "positions_A": [[-30.237, 4.031, 20.686], [-30.292, 6.33, 19.28], [-28.291, 5.211, 17.694], [-32.256, 7.483, 20.766], [-32.273, 9.742, 19.338], [-30.335, 8.572, 17.759], [-26.388, 4.063, 20.625], [-26.371, 6.354, 19.204], [-24.398, 5.257, 17.714], [-28.318, 7.499, 20.646], [-28.327, 9.753, 19.172], [-26.331, 8.61, 17.71], [-22.444, 4.125, 20.698], [-22.419, 6.386, 19.26], [-20.432, 5.294, 17.79], [-24.42, 7.479, 20.674], [-24.393, 9.795, 19.25], [-22.378, 8.695, 17.92], [-18.501, 4.115, 20.842], [-18.427, 6.378, 19.408], [-16.462, 5.183, 18.036], [-20.443, 7.491, 20.794], [-20.426, 9.837, 19.352], [-18.404, 8.689, 18.029], [-14.423, 4.055, 20.833], [-14.445, 6.343, 19.373], [-12.465, 5.149, 17.922], [-16.387, 7.508, 20.865], [-16.449, 9.797, 19.458], [-14.488, 8.614, 17.853], [-1.706, 4.513, 15.332], [-6.648, 4.56, 15.422], [-3.283, 2.249, 15.306], [-0.023, 0.003, 15.378], [-11.554, 4.593, 15.36], [-8.201, 2.234, 15.362], [-4.968, 0.037, 15.384], [-16.502, 4.608, 15.356], [-13.186, 2.324, 15.362], [-9.837, -0.018, 15.423], [-18.134, 2.303, 15.349], [-14.855, 6.908, 15.357], [-2.474, -0.033, 14.05], [-7.41, -0.025, 14.047], [-4.159, 4.572, 14.045], [-0.807, 2.27, 14.051], [-12.356, 0.029, 14.091], [-9.08, 4.54, 14.046], [-5.77, 2.308, 14.03], [-17.328, 6.873, 14.066], [-14.028, 4.604, 14.073], [-10.706, 2.284, 14.055], [-18.983, 4.582, 14.06], [-15.666, 2.314, 14.047], [-3.299, 2.286, 12.572], [-8.247, 2.286, 12.572], [-4.948, 0.0, 12.572], [-1.649, 4.571, 12.572], [-13.195, 2.286, 12.572], [-9.896, 0.0, 12.572], [-6.598, 4.571, 12.572], [-18.144, 2.286, 12.572], [-14.845, 0.0, 12.572], [-11.546, 4.571, 12.572], [0.0, 0.0, 12.572], [-16.494, 4.571, 12.572], [-4.124, 4.571, 11.176], [-9.072, 4.571, 11.176], [-5.773, 2.286, 11.176], [-2.474, 0.0, 11.176], [-14.02, 4.571, 11.176], [-10.721, 2.286, 11.176], [-7.422, 0.0, 11.176], [-18.968, 4.571, 11.176], [-15.669, 2.286, 11.176], [-12.371, 0.0, 11.176], [-0.825, 2.286, 11.176], [-17.319, 6.856, 11.176], [-4.948, 0.0, 9.78], [-9.896, 0.0, 9.78], [-6.598, 4.571, 9.78], [-3.299, 2.286, 9.78], [-14.845, 0.0, 9.78], [-11.546, 4.571, 9.78], [-8.247, 2.286, 9.78], [0.0, 0.0, 9.78], [-16.494, 4.571, 9.78], [-13.195, 2.286, 9.78], [-1.649, 4.571, 9.78], [-18.144, 2.286, 9.78], [-5.773, 2.286, 8.31], [-10.721, 2.286, 8.31], [-7.422, 6.856, 8.31], [-4.124, 4.571, 8.31], [-15.669, 2.286, 8.31], [-12.371, 0.0, 8.31], [-9.072, 4.571, 8.31], [-0.825, 2.286, 8.31], [-17.319, 0.0, 8.31], [-14.02, 4.571, 8.31], [-2.474, 0.0, 8.31], [-18.968, 4.571, 8.31], [-6.598, 4.571, 7.0], [-11.546, 4.571, 7.0], [-8.247, 2.286, 7.0], [-4.948, 0.0, 7.0], [-16.494, 4.571, 7.0], [-13.195, 2.286, 7.0], [-9.896, 0.0, 7.0], [-1.649, 4.571, 7.0], [-18.144, 2.286, 7.0], [-14.845, 0.0, 7.0], [-3.299, 2.286, 7.0], [0.0, 0.0, 7.0]]}, "structure_after_dft": {"cell_A": [[0.0, 6.856, 0.0], [-19.793, 0.0, 0.0], [0.0, 0.0, 27.865]], "symbols": ["Te", "Pt", "Te", "Te", "Pt", "Te", "Te", "Pt", "Te", "Te", "Pt", "Te", "Te", "Pt", "Te", "Te", "Pt", "Te", "Te", "Pt", "Te", "Te", "Pt", "Te", "Te", "Pt", "Te", "Te", "Pt", "Te", "Al", "Al", "Al", "Al", "Al", "Al", "Al", "Al", "Al", "Al", "Al", "Al", "Al", "Al", "Al", "Al", "Al", "Al", "Al", "Al", "Al", "Al", "Al", "Al", "Al", "Al", "Al", "Al", "Al", "Al", "Al", "Al", "Al", "Al", "Al", "Al", "Al", "Al", "Al", "Al", "Al", "Al", "Al", "Al", "Al", "Al", "Al", "Al", "Al", "Al", "Al", "Al", "Al", "Al", "Al", "Al", "Al", "Al", "Al", "Al", "Al", "Al", "Al", "Al", "Al", "Al", "Al", "Al", "Al", "Al", "Al", "Al", "Al", "Al", "Al", "Al", "Al", "Al", "Al", "Al", "Al", "Al", "Al", "Al"], "positions_A": [[-30.251, 4.014, 20.77], [-30.298, 6.313, 19.387], [-28.318, 5.201, 17.818], [-32.291, 7.468, 20.824], [-32.283, 9.731, 19.42], [-30.343, 8.552, 17.904], [-26.377, 4.063, 20.666], [-26.378, 6.354, 19.263], [-24.42, 5.263, 17.792], [-28.313, 7.489, 20.718], [-28.333, 9.746, 19.262], [-26.364, 8.619, 17.796], [-22.441, 4.127, 20.7], [-22.424, 6.385, 19.281], [-20.445, 5.273, 17.847], [-24.411, 7.486, 20.692], [-24.397, 9.791, 19.275], [-22.387, 8.685, 17.94], [-18.503, 4.094, 20.829], [-18.437, 6.366, 19.428], [-16.463, 5.192, 18.059], [-20.446, 7.479, 20.794], [-20.437, 9.823, 19.366], [-18.422, 8.67, 18.047], [-14.459, 4.039, 20.853], [-14.455, 6.335, 19.418], [-12.455, 5.132, 18.008], [-16.403, 7.512, 20.858], [-16.463, 9.792, 19.46], [-14.481, 8.621, 17.937], [-1.695, 4.527, 15.344], [-6.639, 4.552, 15.454], [-3.293, 2.265, 15.32], [-0.025, 0.003, 15.378], [-11.547, 4.569, 15.403], [-8.216, 2.247, 15.358], [-4.966, 0.03, 15.4], [-16.491, 4.586, 15.363], [-13.194, 2.287, 15.371], [-9.86, 0.006, 15.434], [-18.143, 2.29, 15.352], [-14.853, 6.886, 15.331], [-2.477, -0.029, 14.048], [-7.415, -0.028, 14.042], [-4.152, 4.563, 14.029], [-0.811, 2.28, 14.036], [-12.36, 0.012, 14.076], [-9.079, 4.547, 14.031], [-5.765, 2.306, 14.013], [-17.334, 6.862, 14.052], [-14.025, 4.575, 14.06], [-10.71, 2.292, 14.031], [-18.982, 4.575, 14.057], [-15.668, 2.297, 14.031], [-3.299, 2.286, 12.554], [-8.247, 2.286, 12.554], [-4.948, 0.0, 12.554], [-1.649, 4.571, 12.554], [-13.195, 2.286, 12.554], [-9.896, 0.0, 12.554], [-6.598, 4.571, 12.554], [-18.144, 2.286, 12.554], [-14.845, 0.0, 12.554], [-11.546, 4.571, 12.554], [0.0, 0.0, 12.554], [-16.494, 4.571, 12.554], [-4.124, 4.571, 11.15], [-9.072, 4.571, 11.15], [-5.773, 2.286, 11.15], [-2.474, 0.0, 11.15], [-14.02, 4.571, 11.15], [-10.721, 2.286, 11.15], [-7.422, 0.0, 11.15], [-18.968, 4.571, 11.15], [-15.669, 2.286, 11.15], [-12.371, 0.0, 11.15], [-0.825, 2.286, 11.15], [-17.319, 6.856, 11.15], [-4.948, 0.0, 9.751], [-9.896, 0.0, 9.751], [-6.598, 4.571, 9.751], [-3.299, 2.286, 9.751], [-14.845, 0.0, 9.751], [-11.546, 4.571, 9.751], [-8.247, 2.286, 9.751], [0.0, 0.0, 9.751], [-16.494, 4.571, 9.751], [-13.195, 2.286, 9.751], [-1.649, 4.571, 9.751], [-18.144, 2.286, 9.751], [-5.773, 2.286, 8.295], [-10.721, 2.286, 8.295], [-7.422, 6.856, 8.295], [-4.124, 4.571, 8.295], [-15.669, 2.286, 8.295], [-12.371, 0.0, 8.295], [-9.072, 4.571, 8.295], [-0.825, 2.286, 8.295], [-17.319, 0.0, 8.295], [-14.02, 4.571, 8.295], [-2.474, 0.0, 8.295], [-18.968, 4.571, 8.295], [-6.598, 4.571, 6.965], [-11.546, 4.571, 6.965], [-8.247, 2.286, 6.965], [-4.948, 0.0, 6.965], [-16.494, 4.571, 6.965], [-13.195, 2.286, 6.965], [-9.896, 0.0, 6.965], [-1.649, 4.571, 6.965], [-18.144, 2.286, 6.965], [-14.845, 0.0, 6.965], [-3.299, 2.286, 6.965], [0.0, 0.0, 6.965]]}}], "notes_on_the_results": {"why_null": "Values of electron_barrier_eV and hole_barrier_eV that aren't known to be sound are left out.", "notes": ["some of the sheet's atoms lie about a bond's length from the contact's, so mixed states may lie in its gap"]}, "run_times": ["starting structure from the learned potential PET-MAD, 2 runs (102 to 114 atoms): 73 to 81 s each on 16 vCPUs (AMD EPYC).", "r²SCAN+rVV10 relaxation in our DFT code, 2 runs (102 to 114 atoms): 224 to 381 s each on 60 vCPUs (AMD EPYC).", "r²SCAN+rVV10 single point in our DFT code, 2 runs (102 to 114 atoms): 75 to 156 s each on 60 vCPUs (AMD EPYC).", "r²SCAN+rVV10 single points on the whole and its two parts in our DFT code, 2 runs (102 to 114 atoms): 95 to 150 s each on 60 vCPUs (AMD EPYC, Intel Xeon).", "single point in r²SCAN+rVV10, in our DFT code, 2 runs (72 to 84 atoms): 21 to 38 s each on 16 vCPUs (AMD EPYC, Intel Xeon)."]}